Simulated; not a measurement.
{"formula": "MgGeP2", "space_group": "I-42d", "property": "Seebeck coefficient against doping and temperature", "of": {"carriers": "holes"}, "method": {"name": "Boltzmann equation at a constant relaxation time, on HSE06's bands with spin–orbit coupling, as our own script fitted them to its levels and r²SCAN's", "program": "The DFT code and BoltzTraP2 26.3.1", "known_error": "In our only tests with gaps over 1 eV in r²SCAN, on three oxides and TiCoSb, whose gaps reach 2.2 eV, it fell short of all 14 measured coefficients, typically by a third."}, "notes": ["BoltzTraP2 interpolated the bands from 222 k-points that symmetry leaves distinct, and misses further points near the edges by about 2 meV.", "Each mass is that of one parabolic band with as many holes and the same conductivity or Seebeck coefficient.", "The values without an axis are for grains of all orientations side by side.", "While one sign of carrier conducts, the coefficient depends on how the relaxation time changes with energy, and not on its length. The second set of values has scattering in proportion to the density of states, which in doped crystals missed measurements by more, nearly always falling short, and sometimes had the wrong sign.", "Doping only moves the Fermi level in the static crystal's bands, which is crude at 10²¹ per cm³. Phonon drag and polarons are left out, and whether the crystal can be so doped or so heated isn't calculated.", "The remaining notes are on the crystal's structure and ground state.", "The gap in r²SCAN is typically 20 to 30% too narrow, by our tests."], "values": {"net_doping_per_cm3": [1e+18, 1e+19, 1e+20, 1e+21], "seebeck_coefficient_microvolt_per_K": {"300 K": [409, 232, 129, 58], "600 K": [588, 395, 229, 107], "900 K": [684, 488, 300, 145]}, "seebeck_coefficient_with_scattering_by_density_of_states_microvolt_per_K": {"300 K": [304, 125, 32, 11], "600 K": [438, 246, 93, 24], "900 K": [532, 336, 158, 45]}, "seebeck_coefficient_by_axis_microvolt_per_K": {"a": {"300 K": [431, 253, 135, 56], "600 K": [600, 406, 233, 106], "900 K": [688, 491, 302, 144]}, "c": {"300 K": [384, 207, 118, 60], "600 K": [569, 378, 222, 109], "900 K": [678, 481, 297, 147]}}, "conductivity_over_relaxation_time_1e18_per_ohm_m_s": {"300 K": [0.061, 0.57, 4.6, 37], "600 K": [0.046, 0.46, 4.2, 34], "900 K": [0.038, 0.38, 3.6, 30]}, "conductivity_over_relaxation_time_by_axis_1e18_per_ohm_m_s": {"a": {"300 K": [0.048, 0.47, 4.5, 36], "600 K": [0.043, 0.43, 4.1, 33], "900 K": [0.036, 0.36, 3.5, 29]}, "c": {"300 K": [0.085, 0.75, 4.9, 39], "600 K": [0.054, 0.52, 4.5, 36], "900 K": [0.041, 0.41, 3.9, 32]}}, "fermi_level_below_the_valence_band_top_eV": {"300 K": [-0.05, 0.02, 0.11, 0.29], "600 K": [-0.19, -0.07, 0.07, 0.27], "900 K": [-0.37, -0.19, 0.0, 0.23]}, "conductivity_mass_in_electron_masses": {"300 K": [0.46, 0.5, 0.61, 0.77], "600 K": [0.61, 0.61, 0.66, 0.83], "900 K": [0.74, 0.75, 0.78, 0.94]}, "seebeck_mass_in_electron_masses": {"300 K": [0.52, 0.59, 1.1, 2.0], "600 K": [1.0, 1.1, 1.3, 2.0], "900 K": [1.5, 1.5, 1.6, 1.9]}, "highest_power_factor_over_relaxation_time_1e10_W_per_m_K2_s": {"300 K": 12, "600 K": 39, "900 K": 63}, "doping_at_that_power_factor_per_cm3": {"300 K": 1e+21, "600 K": 1e+21, "900 K": 1e+21}, "seebeck_coefficient_at_that_power_factor_microvolt_per_K": {"300 K": 58, "600 K": 107, "900 K": 145}, "with_a_coefficient_of_at_least_100_microvolt_per_K": {"highest_power_factor_over_relaxation_time_1e10_W_per_m_K2_s": {"300 K": 10}, "doping_at_that_power_factor_per_cm3": {"300 K": 2e+20}, "seebeck_coefficient_at_that_power_factor_microvolt_per_K": {"300 K": 101}}, "gap_of_these_bands_eV": 2.1}, "structure": {"cell": {"a": 5.766, "c": 10.611}, "sites": [["Mg", "4a", 0, 0, 0], ["Ge", "4b", 0, 0, 0.5], ["P", "8d", 0.2805, 0.25, 0.125]], "relaxed_in": "r²SCAN", "starting_structure": "a calculated one from the Materials Project"}, "ground_state": {"method": "r²SCAN", "program": "dft", "energy_above_hull_meV_per_atom": 4, "magnetic_order": "none"}, "notes_on_the_results": {"notes": ["The bands are r²SCAN's, corrected by a fit to HSE06's own levels at 53 k-points. Near the edges the fit misses a point that is left out of it by about 1 meV, on average.", "The bands have a gap of 2.10 eV, against a gap of 1.73 eV in r²SCAN with spin–orbit coupling.", "Within 0.3 eV of their top, the valence bands have maxima at Γ (one valley), at Γ (one valley, 0.22 eV lower) and at Γ (one valley, 0.27 eV lower).", "The highest power factor is sought among the dopings of 10¹⁷ to 10²¹ per cm³ that give the coefficient the carriers' own sign, and leave the Fermi level within 0.5 eV of the gap. At 300, 600 and 900 K it is still rising at one of those limits. At 300 K its coefficient is under 100 μV/K in size, so the carriers' own conduction of heat would leave a poor thermoelectric."]}, "run_times": {"this_property": ["r²SCAN+SOC single point with band energies, 3 runs (8 atoms, 75 k-points): from 13 s (bands at 30 k-points) to 29 s (bands at 115 k-points) on 16 vCPUs (AMD EPYC), summing to 67 s.", "r²SCAN+SOC single point with band energies, 2 runs (8 atoms, 75 k-points): 17 s (bands at 8 k-points) and 21 s (bands at 14 k-points) on 4 vCPUs (AMD EPYC).", "Gaussian-process model of a hybrid's correction to the bands, 3 runs: 2 to 3 s each on 4 vCPUs (AMD EPYC), summing to 7 s.", "HSE06+SOC single point with band energies, 2 runs (8 atoms, 32 k-points, light settings): 3.2 min (bands at 20 k-points) and 4.0 min (bands at 25 k-points) on 16 vCPUs (AMD EPYC).", "BoltzTraP2, band interpolation and Boltzmann transport (8 atoms, 16 bands, 222 irreducible k-points): 12 s on 4 vCPUs (AMD EPYC).", "BoltzTraP2, band interpolation and search for valleys (8 atoms, 16 bands, 222 irreducible k-points): 11 s on 4 vCPUs (AMD EPYC).", "Together these used 2.3 vCPU-hours."]}}